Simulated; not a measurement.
{"title": "A matched pair for the selective deposition of Mo: MoCp₂H₂, with Hacac as the inhibitor, on TiN(100) and on SiO₂", "precursor": "MoCp₂H₂ [bis(cyclopentadienyl)dihydridomolybdenum]", "inhibitor": "Hacac [acetylacetone (enol)]", "co-reactant": "H₂ [hydrogen]", "series": ["Selective deposition: each precursor, after Hacac [acetylacetone (enol)], on two surfaces. The first is bare TiN(100), and the second is amorphous SiO₂ with 4.1 OH per nm²", "Selective deposition: MoCp₂H₂ [bis(cyclopentadienyl)dihydridomolybdenum], after each inhibitor, on two surfaces. The first is bare TiN(100), and the second is amorphous SiO₂ with 4.1 OH per nm²"], "method": "Plane-wave PAW DFT, on periodic slabs. Learned potentials quenched any glass and proposed the poses and paths, and r²SCAN+rVV10 refined the lowest, so it gives the structures, bond lengths and charges. The other functionals' energies are single points on those structures, with hybrids only where the slab has a gap. A lower pose or path may exist, and only a few sorts of first reaction were searched. On a layer those were up to three sorts at what is left of the surface, and one attack on the inhibitor.", "known_errors": "Such calculations failed our test of whether they predict a measured selectivity. A kinetic rule, which we fixed beforehand, turned their energies into a call of growth on one surface, on the other, or with no selectivity. It was right for 22 of 50 published cases (44%), where always saying “no selectivity” is right for 25. Of the 25 selective cases it got 6 and had 3 backwards, and it called 9 of the other 25 selective. Where all the functionals agreed it was right for 19 of 38. On 24 further cases it got 11, as does that same guess. This tests the slabs, the energies and that rule together, and says nothing of any one energy's accuracy. The simpler comparisons of rates that are given here weren't tested themselves, and neither they nor the methods' agreement should be read as a forecast of whether or where a film grows. Each surface is one small, ideal patch, which is taken to stay as it is. A rate is that of the most reactive site that was found, however scarce, so a face with few such sites can seem as reactive as one with many. Steps, grain boundaries, dirt, later reactions, the precursor's decomposition in the gas and the growth of nuclei are left out, so a ratio of first steps' rates isn't a film's selectivity. This method's transition states missed our check against measurements: r²SCAN+rVV10 put 18 of 19, mostly of small molecules on silicon and metals, lower against the gas than experiments do, and was off by 0.38 eV on average (76% of their mean size, or 3.7 decades in a rate at 250 °C), and rev-vdW-DF2 by 0.30 eV (59%). A second check judged r²SCAN+rVV10's mean errors by pass marks that we fixed beforehand. Its measurements are mostly of small molecules, and its desorptions mostly of weakly bound ones, near 200 K. The 55 free-energy barriers to desorption from metals were 22% off, mostly too high, which passes, but is no better than guessing one value for all (rev-vdW-DF2 was 30% off, mostly too low, and misses). Without Au and Ag r²SCAN+rVV10's error is 32%, which would miss. The 31 on bare oxides and graphite were 18% off, which passes (rev-vdW-DF2 was 29% off, and misses). The 20 prefactors of desorption were 1.5 decades off, mostly too high, which only just passes, but is no better than guessing one value for all. The 16 free-energy barriers to a first reaction on metals were 26% off, mostly too low, which misses (rev-vdW-DF2 was 26% off, mostly too low, and misses). The 14 free-energy barriers to a layer's decomposition on metals were 51% off, mostly too high, which misses, and is no better than guessing one value for all (rev-vdW-DF2 was 50% off, and misses). The worst was four times too high, in a perfect layer that left its fragments no free site, and 3 more layers gave no value. The 10 chances that a precursor reacts at a collision were 4.2 decades off, too high in 8, which misses, and is no better than guessing one value for all (rev-vdW-DF2 was 4.0 decades off, too high in 8, and misses). About half of those references are our estimates from the dose that saturates a face, whereas the calculation is for its best site. The 12 chances that H₂ or CH₄ reacts at a collision with a metal were 1.6 decades off, too high in 12, which passes (rev-vdW-DF2 was 1.0 decades off, too high in 10, and passes). The 43 full layers' densities were 27% off, which misses. On metals the outcome was right for 42 of 43 molecules that react on heating, and 18 of 27 that leave whole, which misses. Another 5 of its slowest cases hadn't ended. No rate was checked for a precursor of Mo, Ru or Hf, on a native oxide, or for any precursor on a layer. The SiO₂ slab isn't in its lowest form. The values here count from the slab as it was prepared, unless they say otherwise.", "definitions": "Energies are electronic ones, in eV, with no zero-point term. A binding energy, a top and a reaction energy count from the surface and the molecule apart, and are negative where they lie lower. A reaction's top is its highest saddle, or what stands in for one, and its products may lie higher still. Its barrier is that top above the whole molecule's bound state, as it's given. No barrier was searched between that state and the gas or a path's start, so the desorption barrier is taken as the binding's size. A reaction's values are those of the site where its path was followed, and its product may lie lower at another. A table of the fastest reaction's rates takes each method's own fastest at each temperature. But on a layer each reaction's way in from the gas was followed too, and gives the top where it's the harder step. A layer's loss counts from the intact layer, with any co-reactant apart. It's that of one of the better-held molecules, so a weaker one may go sooner, and the last ones later. A method that has no value for it is given r²SCAN+rVV10's in the fates. Those and the uptakes are a freshly dosed layer's, before any co-reactant. A star marks what is bound to the surface, and ·H a molecule or ligand that has taken up a hydrogen.", "rates": {"about": "Rates are by transition-state theory, from each named method's energies on r²SCAN+rVV10's structures, with a value for each temperature. The spread is the range of the methods' logarithms. rev-vdW-DF2 and optB88-vdW are close kin, so their agreement shows little. Gases are ideal, with their translation, rigid rotation, symmetry number and spin. Calculated vibrations are r²SCAN+rVV10's harmonic ones, of the whole molecule and of the surface's light atoms that it engages. A small imaginary one counts as real, and any under 50 cm⁻¹ is raised to that. Estimated vibrations come from a rule of ours, which turns a gas's rigid motions into soft vibrations and is fitted to calculated ones, so their prefactors are only typical ones. On 919 calculated states, most of them outside that fit, it misses the free energy's thermal part by 12% on average (about 13-fold in a rate at 280 °C), and by far more with bulky ligands, so it's shifted to match a like calculated state where there is one. For a bulky precursor that is bonded or reacting on an insulator's layer, that shift instead comes from fits of ours to how tightly its structure is held, made on about 4,000 calculated states. With each face left out in turn, they miss those states' thermal part by 5% on average (about threefold in a rate at 250 °C). They're less sure in the most crowded states, and at a top that is no saddle. On a conductor's layer the same fits are used, and are less sure, since they were made on insulators. They're corrected there by half of their mean miss on the clean face, for that precursor or else for others. Every site is taken to cover 0.2 nm², to match the calculated one, to ignore its neighbours and to trap each molecule that strikes it while it's empty. Desorption follows from that by detailed balance. “At once” marks a constant over kT/h, about 10¹³ s⁻¹, where this theory fails and no spread is given. A reaction's rate is how fast an unreacted site is converted for good, if that were its only reaction. A product can fall back until its by-product leaves, or until a further step uses it up, which is assumed to take a second. Only the time that a site spends unreacted is counted, so a rate can exceed that step's. A layer's group that leaves as a molecule counts as lost only once it's in the gas. An H atom that splits off an arriving molecule on a metal is assumed not to return. The rate includes the wait for a molecule, so it can't exceed the collisions, and methods that all reach that limit may still differ on the barrier. Tunnelling, other conformers and a weakly bound molecule's free gliding are left out, so the spread isn't the whole error. These are single steps on an ideal face, and not rates of growth.", "celsius": [150, 250, 350], "pressures_Pa": {"precursor": 10, "inhibitor": 100, "co-reactant": 100}}, "surfaces": {"TiN(100)": {"is": "bare TiN(100)", "work_function_eV": {"r²SCAN+rVV10": 2.79}}, "SiO₂": {"is": "amorphous SiO₂ with 4.1 OH per nm²", "note": "This is one patch of 1.5 nm² of one glass, whose sites differ from each other and from other patches'. It has strained small rings, and hollows about 5 Å deep.", "slab's_band_edges_from_the_vacuum_eV": {"r²SCAN+rVV10": {"highest_filled": -8.15, "lowest_empty": -1.93}, "HSE06-D3(BJ)": {"highest_filled": -9.09, "lowest_empty": -1.75}}}}, "precursor_on_the_clean_surfaces": {"TiN(100)": {"cell": "1.16 nm², 104 atoms before the gas, 3×3 k-points and 510 eV", "doubts": ["Some of these results are doubtful; see the notes after them."], "whole_molecule": {"held_by": "1 bond between its Mo and the face's N, 1 bond between its C and the face's Ti and 2 bonds between its H and the face's Ti", "shortest_distances_Å": {"its Mo to the face's N": 2.15, "its C to the face's Ti": 2.34, "its H to the face's Ti": 1.98}, "its_most_stretched_bond": "Mo–C, by 103%", "bader_charge_of_the_bound_molecule_e": -0.88, "binding_energy_eV": {"r²SCAN+rVV10": -2.17, "rev-vdW-DF2": -1.79, "optB88-vdW": -2.03, "spread": "0.38 eV (18%)"}, "vibrations": "calculated"}, "fastest_reaction_by_r²SCAN+rVV10_at_250_C": {"equation": "MoCp₂H₂ → MoH₂(C₅H₅)* + C₅H₅*", "doubts": ["Some of these results are doubtful; see the notes after them."], "sort": "scission of its Mo–C₅H₅ bond", "lengths_at_its_top_Å": {"Mo–C, parting": 5.2}, "bader_charge_of_the_gas's_atoms_at_its_end_e": -0.97, "vibrations": "calculated", "log10_prefactor_per_second_at_250_C": 13.2, "notes_on_the_results": {"doubts": ["By r²SCAN+rVV10 at 250 °C its product mostly falls back, so its rate rests on the assumed further step, and would be higher if that is quicker.", "One of its bonds parts where no saddle was located, so its saddle is that of another stage.", "On its path the molecule comes near its periodic image, so the values include that contact."]}}, "other_reactions": [{"equation": "MoCp₂H₂ → C₁₀H₁₁Mo* + H*, by C–H scission, with the H going to the face's N", "doubts": ["Some of these results are doubtful; see the notes after them."], "notes_on_the_results": {"doubts": ["At 250 °C its product mostly falls back.", "On its path the molecule comes near its periodic image, so the values include that contact."]}}], "notes_on_the_results": {"doubts": ["The bound molecule comes within 2.2 Å of its periodic image, so its energy includes that contact.", "The bound molecule has a bond far longer than in the gas (Mo–C, by 103%), so it's only loosely called whole. Its binding, and the barriers that count from it, are those of a molecule that has already opened or partly come apart."]}}, "SiO₂": {"whole_molecule": {"held_by": "3 dihydrogen bonds between its H and the face's H", "shortest_distances_Å": {"its H to the face's H": 1.71}, "bader_charge_of_the_bound_molecule_e": 0.11, "binding_energy_eV": {"r²SCAN+rVV10": -1.25, "rev-vdW-DF2": -1.16, "optB88-vdW": -1.42, "HSE06-D3(BJ)": -1.36, "ωB97M-V": -1.31, "spread": "0.26 eV (21%)"}, "vibrations": "calculated", "desorption": {"log10_prefactor_per_second_at_250_C": 17.3, "log10_rate_constant_per_second": {"r²SCAN+rVV10": [3.9, 6.5, 8.2], "rev-vdW-DF2": [5.0, 7.4, 9.0], "optB88-vdW": [1.9, 4.9, 6.9], "HSE06-D3(BJ)": [2.5, 7.3], "ωB97M-V": [3.2, 5.9, 7.7]}}}, "fastest_reaction_by_r²SCAN+rVV10_at_250_C": {"equation": "O–H* + MoCp₂H₂ → O–MoH(C₅H₅)₂* + H₂", "doubts": ["Some of these results are doubtful; see the notes after them."], "sort": "exchange of its H with the face's O–H", "lengths_at_its_top_Å": {"O–H, parting": 2.14, "Mo–H, parting": 2.48, "H–H, forming": 0.76, "Mo–O, forming": 2.92}, "reaction_energy_with_the_by_product_in_the_gas_eV": {"r²SCAN+rVV10": -0.87, "rev-vdW-DF2": -0.86, "optB88-vdW": -1.23, "HSE06-D3(BJ)": -0.81, "ωB97M-V": -0.92, "spread": "0.42 eV (48%)"}, "desorption_barrier_of_the_by_product_eV": {"r²SCAN+rVV10": 0.06, "rev-vdW-DF2": 0.06, "optB88-vdW": 0.08, "HSE06-D3(BJ)": 0.08, "ωB97M-V": 0.08, "spread": "0.02 eV"}, "vibrations": "calculated", "log10_prefactor_per_second_at_250_C": 13.0, "notes_on_the_results": {"doubts": ["Bonds changed as its surface was relaxed, so that may differ from its description."]}}, "other_reactions": [{"equation": "O–H* + MoCp₂H₂ → O–MoH₂(C₅H₅)* + CpH", "r²SCAN+rVV10": {"reaction_energy_with_the_by_product_in_the_gas_eV": 1.22}}]}}, "inhibitor_on_the_clean_surfaces": {"TiN(100)": {"cell": "1.16 nm², 104 atoms before the gas, 3×3 k-points and 540 eV", "whole_molecule": {"held_by": "2 bonds between its O and the face's Ti and 1 bond between its C and the face's Ti", "shortest_distances_Å": {"its O to the face's Ti": 1.99, "its C to the face's Ti": 2.27}, "its_most_stretched_bond": "C–O, by 14%", "bader_charge_of_the_bound_molecule_e": -1.17, "binding_energy_eV": {"r²SCAN+rVV10": -2.19, "rev-vdW-DF2": -1.7, "optB88-vdW": -1.95, "spread": "0.49 eV (22%)"}, "vibrations": "calculated", "desorption": {"log10_prefactor_per_second_at_250_C": 19.9, "log10_rate_constant_per_second": {"r²SCAN+rVV10": [-0.6, 2.7], "rev-vdW-DF2": [0.3, 4.1, 6.6], "optB88-vdW": [-2.6, 1.8, 4.7]}}}, "fastest_reaction_by_r²SCAN+rVV10_at_250_C": {"equation": "Hacac → acac* + H*, by O–H scission, with the H going to the face's N", "doubts": ["Some of these results are doubtful; see the notes after them."], "sort": "scission of its O–H bond at the face's N", "lengths_at_its_top_Å": {"O–H, parting": 1.14, "H–N, forming": 1.37}, "bader_charge_of_the_gas's_atoms_at_its_end_e": -0.5, "vibrations": "calculated", "log10_prefactor_per_second_at_250_C": 14.4, "notes_on_the_results": {"doubts": ["By r²SCAN+rVV10 at 250 °C its H could return within a second, so its rate holds only if that H is carried off."]}}, "other_reactions": [{"equation": "Hacac → C₅H₇O₂* + H*, by C–H scission, with the H going to the face's N", "notes_on_the_results": {"doubts": ["At 250 °C its product mostly falls back."]}}]}, "SiO₂": {"whole_molecule": {"held_by": "1 hydrogen bond between its O and the face's H", "shortest_distances_Å": {"its O to the face's H": 1.67}, "bader_charge_of_the_bound_molecule_e": 0.05, "binding_energy_eV": {"r²SCAN+rVV10": -1.15, "rev-vdW-DF2": -1.07, "optB88-vdW": -1.32, "HSE06-D3(BJ)": -1.18, "ωB97M-V": -1.15, "spread": "0.25 eV (22%)"}, "vibrations": "calculated", "desorption": {"log10_prefactor_per_second_at_250_C": 18.1, "log10_rate_constant_per_second": {"r²SCAN+rVV10": [5.5, 7.9, 9.5], "rev-vdW-DF2": [6.5, 8.7, 10.2], "optB88-vdW": [3.5, 6.3, 8.2], "HSE06-D3(BJ)": [7.6, 9.3], "ωB97M-V": [5.5, 7.9, 9.6]}}}, "fastest_reaction_by_r²SCAN+rVV10_at_250_C": {"equation": "OH* + Hacac → acac* + H₂O", "doubts": ["Some of these results are doubtful; see the notes after them."], "sort": "condensation of its O–H with the face's O–H group", "lengths_at_its_top_Å": {"O–H, parting": 1.37, "Si–O, parting": 1.82, "H–O, forming": 1.07, "Si–O, forming": 1.77}, "desorption_barrier_of_the_by_product_eV": {"r²SCAN+rVV10": 0.53, "rev-vdW-DF2": 0.36, "optB88-vdW": 0.45, "HSE06-D3(BJ)": 0.33, "ωB97M-V": 0.49, "spread": "0.20 eV (38%)"}, "vibrations": "calculated", "log10_prefactor_per_second_at_250_C": 11.8, "notes_on_the_results": {"doubts": ["A stretch of its way has no located saddle, and a higher one may lie there."]}}, "other_reactions": [{"equation": "Hacac → acac* + H*, by O–H scission, opening one of the face's Si–O bonds", "notes_on_the_results": {"doubts": ["At 250 °C its product mostly falls back."]}}]}}, "inhibitor_layers": {"TiN(100)": {"form": "a layer of C₅H₇O₂ from Hacac, held by O–Ti bonds (Hacac → C₅H₇O₂* + ½ H₂)", "doubts": ["Some of these results are doubtful; see the notes after them."], "molecules_in_the_cell": 6, "molecules_per_nm2": 3.4, "height_Å": 5.0, "bonds_to_the_face": {"O–Ti": {"for_each_molecule": 2.0, "mean_Å": 1.98}}, "share_of_the_face_hidden_from_above": 0.95, "widest_opening_from_above_Å": 0.7, "widest_opening_with_one_missing_Å": 2.2, "energy_of_adding_the_first_eV": {"r²SCAN+rVV10": -2.22, "rev-vdW-DF2": -1.87, "optB88-vdW": -2.12, "spread": "0.35 eV (16%)"}, "loss_by_H₂": {"equation": "C₅H₇O₂* + H₂ → Hacac + H*", "note": "In r²SCAN+rVV10 its top is crossed far faster than this, and the rate is set by the escape of what leaves.", "reaction_energy_with_the_by_product_adsorbed_eV": {"r²SCAN+rVV10": 0.97, "rev-vdW-DF2": 1.17, "optB88-vdW": 1.17, "spread": "0.20 eV (21%)"}, "reaction_energy_with_the_by_product_in_the_gas_eV": {"r²SCAN+rVV10": 2.23, "rev-vdW-DF2": 1.91, "optB88-vdW": 2.25, "spread": "0.34 eV (15%)"}, "vibrations": "calculated", "log10_rate_per_molecule_per_second": {"r²SCAN+rVV10": [-16.7, -11.6, -8.1], "rev-vdW-DF2": [-12.9, -9.2, -7.2], "optB88-vdW": [-16.9, -11.8, -8.3], "spread": [4.0, 2.6, 1.1]}}, "notes_on_the_results": {"doubts": ["The program warned of the cell with 3 molecules (density in vacuum).", "The program warned of the cell with 4 molecules (density in vacuum).", "The program warned of the cell with 5 molecules (density in vacuum).", "The program warned of the cell with 7 molecules (density in vacuum).", "The program warned of the layer with a hole (density in vacuum)."]}}, "SiO₂": {"doubts": ["Some of these results are doubtful; see the notes after them."], "molecules_in_the_cell": 1, "molecules_per_nm2": 0.7, "height_Å": 4.3, "bonds_to_the_face": {"O–Si": {"for_each_molecule": 2.0, "mean_Å": 1.82}}, "hydrogen_bonds": {"the face's O–H to its O": {"for_each_molecule": 1.0, "mean_Å": 1.97}}, "share_of_the_face_hidden_from_above": 0.24, "widest_opening_from_above_Å": 8.0, "face's_protons_left_in_the_cell": {"O–H": 7}, "energy_of_adding_the_first_eV": {"r²SCAN+rVV10": -1.19, "rev-vdW-DF2": -1.0, "optB88-vdW": -1.19, "HSE06-D3(BJ)": -1.16, "ωB97M-V": -1.25, "spread": "0.25 eV (21%)"}, "notes_on_the_results": {"doubts": ["By r²SCAN+rVV10 this form wouldn't be taken up in 100 s at 100 Pa and then stay for a second, between 100 and 300 °C, so the layer may not form.", "The layer that we call full hides 24% of the face, not counting the face's own groups, and has an opening 8.0 Å wide. One more molecule can be added, and only our criterion on its energy stops the layer there."]}}}, "precursor_on_a_full_layer": {"TiN(100)": {"cell": "1.78 nm², with 244 atoms in the slab and its layer, 2×2 k-points and a cutoff of 540 eV", "not_searched": ["The clean face's reaction MoCp₂H₂ → C₁₀H₁₁Mo* + H*, by C–H scission, with the H going to the face's N wasn't searched here."], "whole_molecule": {"held_by": "no bond or hydrogen bond, going by distances", "shortest_distances_Å": {"its H to an inhibitor's H": 2.24}, "height_of_its_Mo_above_the_undisturbed_layer's_highest_heavy_atom_Å": 3.6, "bader_charge_of_the_bound_molecule_e": 0.0, "binding_energy_eV": {"r²SCAN+rVV10": -0.56, "rev-vdW-DF2": -0.5, "optB88-vdW": -0.71, "spread": "0.21 eV (37%)"}, "vibrations": "estimated", "desorption": {"log10_prefactor_per_second_at_250_C": 17.0, "log10_rate_constant_per_second": {"r²SCAN+rVV10": [11.6, 12.7, "at once"], "rev-vdW-DF2": [12.4, "at once", "at once"], "optB88-vdW": [9.9, 11.3, 12.2], "spread": [2.5, null, null]}}}}, "SiO₂": "It wasn't calculated, since this layer isn't shown to stay at any of these temperatures, by any of the methods."}, "precursor_on_a_layer_with_one_molecule_missing": {"SiO₂": "It wasn't calculated, since this layer isn't shown to stay at any of these temperatures, by any of the methods."}, "run_times": {"about": "Measured hours of all the calculations that this pair draws on, most of which other records share. A card is a GPU.", "programs": ["dft", "dft", "PET-MAD-S 1.6.0", "dft-python", "simple-dftd3 1.7"], "r²SCAN+rVV10": {"core_hours": 1813.82, "card_hours": 0.46}, "rev-vdW-DF2": {"core_hours": 135.12}, "optB88-vdW": {"core_hours": 133.78}, "HSE06-D3(BJ)": {"core_hours": 2.05, "card_hours": 0.12}, "ωB97M-V": {"core_hours": 3.32, "card_hours": 0.28}, "searches, and other runs": {"core_hours": 757.05, "card_hours": 0.31}}}